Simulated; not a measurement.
{"formula": "C9H9Br3", "space_group": "P-1", "property": "band gap", "method": {"name": "HSE06, without phonons or spin–orbit coupling, but for the values that name the coupling", "program": "dft", "known_error": "In our tests on crystals of molecules or rare-gas atoms, HSE06's gap was 2 to 4.6 eV narrower than our G₀W₀'s and 3.8 narrower than one measured band gap, though 0.3 above one edge of absorption."}, "notes": ["HSE06's band edges were sought on its k-mesh, at points where the ground state's bands lie at or near their edges, and where its own levels pointed to a narrower gap. So a place that symmetry doesn't fix is usually taken from those bands, and is only rough.", "Coordinates of k are in the reciprocal axes of the conventional cell."], "values": {"band_gap_eV": 4.26, "gap_type": "indirect", "valence_top_at": "near k = (−0.39, 0.24, 0.28)", "conduction_bottom_at": "Γ", "least_direct_gap_eV": 4.37, "least_direct_gap_at": "near k = (−0.27, 0.01, 0.03)", "band_gap_with_spin_orbit_eV": 4.26}, "structure": {"cell": {"a": 7.471, "b": 8.992, "c": 9.052, "alpha": 120.19, "beta": 107.86, "gamma": 93.05}, "sites": [["C", "2i", 0.2177, 0.2109, 0.1246], ["C", "2i", 0.2343, 0.3308, 0.3199], ["C", "2i", 0.2413, 0.2733, 0.4384], ["C", "2i", 0.2437, 0.5121, 0.3957], ["C", "2i", 0.2529, 0.3821, 0.6205], ["C", "2i", 0.2605, 0.6327, 0.5768], ["C", "2i", 0.2549, 0.3073, 0.7357], ["C", "2i", 0.2631, 0.5604, 0.683], ["C", "2i", 0.2763, 0.8268, 0.6569], ["H", "2i", 0.0946, 0.2205, 0.0296], ["H", "2i", 0.1555, 0.8651, 0.6995], ["H", "2i", 0.1214, 0.2039, 0.6707], ["H", "2i", 0.1984, 0.073, 0.0833], ["H", "2i", 0.2683, 0.4088, 0.8743], ["H", "2i", 0.2777, 0.8622, 0.5589], ["H", "2i", 0.3471, 0.2502, 0.1075], ["H", "2i", 0.4095, 0.9061, 0.7813], ["H", "2i", 0.3757, 0.245, 0.7469], ["Br", "2i", 0.2313, 0.5935, 0.2353], ["Br", "2i", 0.2359, 0.0298, 0.3524], ["Br", "2i", 0.2833, 0.7223, 0.9309]], "relaxed_in": "r²SCAN+rVV10", "starting_structure": "a measured one from the Crystallography Open Database"}, "ground_state": {"method": "r²SCAN+rVV10", "program": "dft", "energy_above_hull_meV_per_atom": 117, "band_gap_eV": 3.42, "magnetic_order": "none"}, "notes_on_the_results": {"notes": ["Spin–orbit coupling doesn't change the gap in r²SCAN on this structure, and so is taken not to change HSE06's."]}, "run_times": {"this_property": ["HSE06 single point with band energies (42 atoms, 12 k-points, bands at 9 k-points): 27 s on 16 vCPUs (AMD EPYC).", "r²SCAN single point, 2 runs (42 atoms): 10 s (3×3×3 k-mesh) and 12 s (80 k-points) on 16 vCPUs (AMD EPYC).", "r²SCAN single point with band energies, 3 runs (42 atoms, 3×3×3 k-mesh): from 12 s (bands at 47 k-points) to 21 s (bands at 107 k-points) on 16 vCPUs (AMD EPYC), summing to 46 s.", "r²SCAN+SOC single point with band energies (42 atoms, 3×3×3 k-mesh, with a search for the band edges over many further k-points): 19 s on 16 vCPUs (AMD EPYC).", "Together these used 30 vCPU-minutes.", "Of these, the runs added for a study of the band edges with spin–orbit coupling (methods run: r²SCAN, r²SCAN+SOC) used 23 vCPU-minutes.", "A calculation may also rest on runs that weren't added for it."]}}